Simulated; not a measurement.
{"film": "CuAl2", "face": "θ-CuAl₂(001)", "precursor": "Cu(hfac)2", "co_reactants": ["Al(CH3)3", "H2"], "abbreviations": {"Hhfac": "hexafluoroacetylacetone (enol), C5H2O2F6", "hfac": "hexafluoroacetylacetonate, C5HO2F6"}, "about": "A calculated cycle of thermal atomic layer deposition (ALD), in growth on one face of the film itself, so it says nothing of nucleation on another material. Its values are calculated, and use a measurement only where they say so. The precursor and the process may never have been tried, and volatility wasn't calculated. * marks an adsorbed species, (g) a gas and (s) a solid. Formulas show which atoms are joined, and no multiple bonds.", "caveat": "In rev-vdW-DF2's tests of this slab with Cl, CO and an adatom, a finer k-mesh than the energies' moved an energy of adsorption by up to 0.07 eV (5.8%), a wider cell (where the site was the same) by 0.02 eV (1.8%), and more held layers by 0.10 eV (8.0%), where the percentages are of those energies' mean size. The film is taken to be this form of the crystal, though it may grow in another, or be amorphous.", "series": ["Thermal ALD on θ-CuAl₂(001) with Al(CH3)3 and then H2, in which the metal's precursor changes", "Thermal ALD on θ-CuAl₂(001) from Cu(hfac)2, in which the co-reactant changes", "Thermal ALD from Cu(hfac)2 and Al(CH3)3 and then H2, in which the film or its face changes"], "conditions": "Cu(hfac)2 at 10 Pa for 2 s, then Al(CH3)3 at 100 Pa for 10 s, then H2 at 100 Pa for 10 s, each followed by 5 s in vacuum. Single Al(CH3)3 units are in equilibrium with larger molecules, which are taken to land as such units with no barrier.", "method": {"slab": "The slab was cut from the crystal at rev-vdW-DF2's lattice (a = 6.044, c = 4.870 Å), and is 7.1 Å thick, with its lowest 55% of atoms held and Al outermost. In rev-vdW-DF2 it had the lowest surface energy of 29 endings of 9 low-index faces that aren't polar, each in its smallest cell, at chemical potentials midway between those of the film's equilibria with its two neighbouring solids.", "dft": "Plane-wave PAW DFT in our DFT code. Each adsorbed fragment and each step was calculated alone on a slab about 11 to 14 Å wide. Learned potentials proposed poses and paths, and rev-vdW-DF2 gave the structures and the adsorbates' harmonic vibrations. r²SCAN+rVV10, optB88-vdW and RPBE are single points on those. optB88-vdW is close kin to rev-vdW-DF2, so their agreement shows little. RPBE has no dispersion, and can leave a molecule unbound on those structures, which acts as a false barrier to its landing, so its kinetics means little for bulky precursors.", "network": "The steps were listed by rule: the loss of each ligand, the scissions of small fragments, chosen transfers of H and of ligands, and the ways to volatile products. A step outside that list may be faster. A metal complex or silane that any of our cycles doses is taken only in the pose in which it lands, even where a step makes it on the face. Some have a form that is lower by 0.2 to about 2 eV, so such a step can be far too slow. A larger ligand breaks down only by the one or two routes that a rough search with the learned potential PET-MAD found easiest, and takes H in one order. That choice matters: for one Ru precursor, adding other cycles' carbon fragments cut the growth 7 to 600 times, and the precursor's own deposition thousands of times. The co-reactant by itself runs on all this cycle's steps, which depend on the precursor's ligands, so its own deposit, and whether growth counts as self-limited, can differ greatly between cycles on one face.", "rates": "Harmonic transition-state theory, on the adsorbates' own modes less a saddle's lowest, with those under 50 cm⁻¹ raised to that, and ideal gases with their full entropy. There's no tunnelling, and equivalent paths count once. Diffusion and a molecule's landing in its adsorbed state are assumed to have no barrier. An atom joins or leaves a solid, with no barrier, as a bare adatom. On a flat face a lone one usually lies well above the solid, so the last ligand may leave more easily at a real step or island. A metal atom can also do so with one of the face's O, as at a kink, and in a further run with one halogen. Either can give etching, which may or may not be real. Where DFT's layers of a compound film's own elements, or of Al or Zn, gather into islands, atoms also pass straight between those and the solids, which can speed etching as well as growth, though a step's values are a lone adatom's. Other atoms first have to leave theirs.", "simulation": "Our own mean-field rate equations, with 15 sites a nm² and nothing fitted to measurements, ran from the clean face for up to 100 cycles. Residues can go on building up for thousands, so even a growth that isn't marked as still changing may later fall, or stop. By-products never return, one with a metal, Si or B but no C or H leaves no faster than its vapour pressure in that functional allows (where it isn't also a reactant, and the calculated solids and 100 Pa of O2 can make it up; RPBE's is often many powers of ten above the others', and can give false etching), and the face keeps its structure. In a cycle, residues stay on top and block the face, and a solid that their chemical potentials favour is only noted. The precursor was also run by itself, on the steps that all its cycles on this face share, and once more with its metal's carbides, nitrides, oxides and phosphides free to grow and one atomic layer of the film within reach. Any carbon of its own can also become graphite, with no barrier, in a third such run, and in no other. In those three its own O, and its N except on a nitride, are crowded as its other fragments are. No other solid has a surface of its own, so the model can miss the growth of an oxide that ends a real window. The cycles ended sooner only where they repeated exactly, or were very slow to integrate. Any others are marked as still changing if their deposit varied by over 5% plus 0.005 atoms a nm² in the last 30, unless they swing. A swing's mean can depend on the time steps. The metal and each calculated compound of the film's two elements can grow, with no barrier to nucleation or to mixing, though a bare metal atom reaches a compound only through its pure solid, and one atomic layer of the earlier film can react in each cycle, or in the whole of a reactant's run by itself. Many windows rest on that depth. Bare foreign adatoms that are under 1e-20 a site name no solid, unless the face also holds islands of them, or bare carbon chains.", "crowding": "A fragment's binding weakens as in DFT's layers of it, or of one with the same two or more atoms other than H, and steeply beyond the densest, which a small cell can make too sharp for a large ligand. Any other, and NH3, is raised by the layer's spreading pressure times its van der Waals footprint, and if it's volatile by at most its binding. Any attraction in DFT's layers is left out, unless single atoms gather into islands. A gas with a calculated vapour pressure counts as volatile above 1e-4 Pa, a sharp switch that can itself start or stop the growth. Only this cycle's own layers lend their curves, so another cycle on this face may crowd the same fragment differently. A molecule that may lie on top of the layer takes almost no room, so one that evaporates slowly can pile up past a layer. A metal complex's saddle is raised as its reactants are, and any other by the mean of its two sides. There are no hydrogen bonds between unlike species, so NH3 and H2O are hindered too much. In 5678 of our rev-vdW-DF2 calculations of a fragment or a saddle in a layer of another, made after this rule was chosen, the mean rise was 0.52 eV, and 0.80 eV by this rule, whose mean error was 0.50 eV (77% of the rises' mean size). 40% of those layers were of O, CO, Cl or F, and 75% on pure metals. A full layer can jam, since a step's products need their whole size in it, which can give a false lack of growth. Growth can be very sensitive to those sizes: making one residue 7% smaller cut one cycle's a hundredfold, and giving fragments that differ only in H their own sizes, in place of one, moved some onsets by over 200 K, in several functionals alike. The model also assumes that H crowds only H, that bare metal atoms crowd only each other, that a co-reactant's own O, N, halogen, Si, B, Al or Zn species crowd only each other (but for O beside a halide or oxide precursor), and that all the rest crowd each other. In DFT's layers those groups do crowd each other. The assumption stands in for a real layer's defects and for reactions on top of it, so the groups' amounts can add up to more than a real face holds. One further run has a single group. Where a layer was calculated in two cells, and its lone fragment binds more strongly in the wider one than in the narrower, that gain is left out, as is any smaller repulsion."}, "checks_against_measurements": ["This model missed our pass mark against published processes (70% of each outcome right, and temperatures within 50 K, better than guessing their median and 75% in order). So did an earlier version, whose cases guided its changes. It ran at its own doses, on flat faces, and is fitted to no case, but wasn't built blind to any. Growth counted, self-limited or not, at any temperature that the paper tried, unless one foreign solid stayed favoured. The figures are rev-vdW-DF2's. Its new cases are too few for a pass. Of 6 processes that grew the metal, it grew it in 3, but all of those are just old cases with one more dose. In 6 that grew an oxide or a nitride, it grew no metal, but nothing else either. For 7 precursors, its temperatures of decomposition were a mean 219 K from the published ones (42% of the absolute temperature; +162 K with its sign), or 120 K (23%; +40 K) if their carbon can become graphite, against 85 K for guessing their median. Many of the published ones are only upper bounds, and one is disputed. On the old cases, which are no test of the changes, it grew the metal in 19 of the 24 that did (RPBE in 4, and rev-vdW-DF2 in 2 if every adsorbate crowds every other), and wrongly in 3 of the 11 that didn't. It was off by 78 K (16%; +58 K) in 18 lowest reported temperatures of growth, against 47 K for guessing, and by 267 K (50%; +255 K) in 8 of decomposition, or 126 K (24%; +37 K) with graphite, against 86 K. Temperatures outside 50 to 650 °C count as those ends, and without graphite 9 of the 15 precursors didn't decompose below 650 °C. Most of the processes that grew the metal burn the ligands of Ru, Rh or Ir, and none confirms the model's growth from a chloride, or of a silicide or an aluminide.", "Against the tabulated enthalpies of 26 whole reactions of 12 precursors (halides, carbonyls and RuO₄), for each molecule of precursor, the mean absolute error was 1.57 eV (47% of the mean size) in rev-vdW-DF2, 1.59 (47%) in r²SCAN+rVV10, 1.94 (57%) in optB88-vdW and 1.76 (52%) in RPBE. Every one was too far uphill in every method, so the methods' spread doesn't show this error. VASP repeated three of them in all but RPBE, and was a further 0.05 to 0.36 eV uphill (2% to 13% of the error). In rev-vdW-DF2, 93 differences between them of over 0.3 eV (5.1 on average) were 15% off, and 95% had the right sign. So rev-vdW-DF2 missed our pass mark (0.5 eV and 15%). For 3 that burn two precursors' ligands, the mean absolute error was 5.53 eV (8.9% of the mean size) in rev-vdW-DF2, 4.46 (7.1%) in r²SCAN+rVV10, 5.67 (9.1%) in optB88-vdW and 4.88 (7.8%) in RPBE. So rev-vdW-DF2 missed our pass mark (the same).", "Against 15 barriers of small molecules on Ru, Rh, Ir and NiAl, derived from measurements (three are those of functionals that match molecular beams, one of them RPBE), the mean absolute error was 0.41 eV (46% of the mean size) in rev-vdW-DF2, 0.50 (55%) in r²SCAN+rVV10, 0.35 (39%) in optB88-vdW and 0.16 (18%) in RPBE. On average rev-vdW-DF2 put the 7 from the gas 0.56 eV (77%) too low, the 5 splittings on the surface 0.29 eV (31%) too low and the 3 recombinations 0.28 eV (22%) too high. In rev-vdW-DF2, 29 differences between them of over 0.2 eV (0.87 on average) were 58% off, and 86% had the right sign. So rev-vdW-DF2 missed our pass mark (0.2 eV and 25%, with differences under 50% off and 85% right in sign). RPBE met it. Trends between faces are barely tested. No measured case had a halogen, a precursor or a large ligand, or was on Mo or a silicide.", "Against 9 binding energies of H, O and small molecules on Ru, Rh and Ir, derived from measurements, the mean absolute error was 0.33 eV (29% of the mean size) in rev-vdW-DF2, 0.49 (43%) in r²SCAN+rVV10, 0.33 (29%) in optB88-vdW and 0.29 (25%) in RPBE. In rev-vdW-DF2, all of them were too strong. RPBE's error is mostly that of NH₃ and two alkanes, which it binds too weakly or not at all. In rev-vdW-DF2, 7 differences between them of over 0.2 eV (0.61 on average) were 25% off, and 100% had the right sign. So rev-vdW-DF2 missed our pass mark (0.2 eV and 25%, with differences under 50% off and 85% right in sign). Trends between faces are barely tested. No measured case had a halogen, a precursor or a large ligand, or was on Mo or a compound."], "this_network": {"fragments": 87, "steps": {"with a saddle": 119, "with an estimated top": 1, "dropped, since a fragment of theirs falls apart by itself": 2}, "layers": 15}, "how_steps_are_given": "Each functional's list is the reaction energy and the barrier (electronic, in eV), and log10 of the rate constant per second at 200, 300 and 400 °C. All are for the bare face, and count from reactants that lie apart, so crowding changes them. A rate is the constant times each reactant's coverage, and a landing's is for one site at its dose's pressure. The bonds and the prefactor are rev-vdW-DF2's, and the prefactor goes with the electronic barrier at 300 °C. The lists of fastest steps rank only scissions, chosen transfers and desorption, and not additions or most other reverse steps, which may be faster.", "cycle": {"simulation": "rev-vdW-DF2's at 375 °C", "outcome": "growth, off the film's composition, with solid C favoured; the deposit rises steeply with a longer dose of Al(CH3)3, to several layers", "its mean cycle's balance for each Cu atom, to two figures, without traces but with side reactions, which an endless supply of gas can make huge": "Cu(hfac)2(g) + 3 Al(CH3)3(g) + 0.4 H2(g) → 0.011 Cu2Al3(s) + 0.025 CuAl2(s) + 0.93 CuAl(s) + 1.8 Al(hfac)(CH3)2(g) + 0.1 AlH2(hfac)(g) + 0.068 C2H2(g) + 5.3 CH3(g) + 0.37 HF(g)", "route": "One closed route along that cycle's net flows, for one unit of CuAl. Others run beside it, so its net reaction needn't be the balance. On balance this route takes up no H2.", "net": {"reaction": "Cu(hfac)2(g) + 3 Al(CH3)3(g) → CuAl(s) + 2 Al(hfac)(CH3)2(g) + 5 CH3(g)", "electronic energy, and free energy at 200, 300 and 400 °C with each gas at 1 bar, in eV": {"rev-vdW-DF2": [3.6, 1.44, 1.06, 0.69], "r²SCAN+rVV10": [2.73, 0.57, 0.19, -0.18], "optB88-vdW": [3.53, 1.37, 0.99, 0.62], "RPBE": [3.56, 1.4, 1.03, 0.65]}, "agreement": "The functionals agree on the sign at 300 °C, where they differ by up to 0.87 eV, or 106% of its mean size.", "by_other_methods": {"about": "Enthalpy at 298 K, partly from measurement. The gases and the solid's free atoms are in each method, in Gaussians, with rev-vdW-DF2's vibrations. The atoms condense by their elements' measured enthalpies of sublimation (CRC Handbook, 2000), and a compound forms from its elements in rev-vdW-DF2. It has no spin–orbit coupling, whose lowering of a heavy atom would put deposition further downhill. No rate or simulation uses it. Against the tabulated enthalpies of 12 reductions of gaseous halides and oxides by H₂, the mean absolute error was 0.46 eV (20% of the mean size) in ωB97M-V, 0.55 (23%) in ωB97M(2) and 0.35 (15%) in CCSD(T). So ωB97M-V missed our pass mark (0.5 eV and 15%). On the 26 reactions by which the slabs' methods were checked, the mean absolute error was 0.72 eV (21% of the mean size) in ωB97M-V, 0.85 (25%) in ωB97M(2) and 0.32 (9.4%) in CCSD(T). On the 3 that burn ligands, the mean absolute error was 1.68 eV (2.7% of the mean size) in ωB97M-V, 1.68 (2.7%) in ωB97M(2) and 0.32 (2.1%) in CCSD(T) (on the 1 that gave a value). No scored case had Rh or Ir.", "enthalpy_at_25_°C_eV": {"ωB97M-V": 3.55, "ωB97M(2)": 3.48}}}, "doses": [{"dose": "Cu(hfac)2", "sum": "22/5 CuAl(s) + Cu(hfac)2(g) → 3/5 Cu9Al4(s) + 2 Al(hfac)*", "steps": [{"step": "Cu(hfac)2(g) → Cu(hfac)2*", "rev-vdW-DF2": [-6.16, 0.0, 3.6, 3.5, 3.5], "r²SCAN+rVV10": [-6.5, 0.0, 3.6, 3.5, 3.5], "optB88-vdW": [-6.59, 0.0, 3.6, 3.5, 3.5], "RPBE": [-3.28, 0.0, 3.6, 3.5, 3.5]}, {"step": "Cu(hfac)2* → Cu(hfac)* + hfac*, with no saddle by assumption", "note": "Many starts of Cu(hfac)2* fell apart as they relaxed on the learned potential PET-MAD, so the simulation lets it split and rejoin with no saddle, beside any path that has one. DFT didn't test that.", "reaction_energy_eV": {"rev-vdW-DF2": -1.25, "r²SCAN+rVV10": -0.97, "optB88-vdW": -1.3, "RPBE": -1.08}}, {"step": "Cu(hfac)* → Cu* + hfac*", "rev-vdW-DF2": [-0.27, 0.31, 8.9, 9.4, 9.8], "r²SCAN+rVV10": [-0.16, 0.53, 6.6, 7.5, 8.2], "optB88-vdW": [-0.4, 0.19, 10.2, 10.5, 10.7], "RPBE": [-0.18, 8.4, 9.0, 9.4], "bonds_at_the_saddle": "Cu–F 2.71 Å", "log10_prefactor": 12.2}, {"step": "Cu* → Cu(s)", "reaction_energy_eV": {"rev-vdW-DF2": -0.4, "r²SCAN+rVV10": -0.4, "RPBE": -0.32}}, {"step": "9/5 CuAl(s) → 1/5 Cu9Al4(s) + Al*", "times": "22/9", "reaction_energy_eV": {"rev-vdW-DF2": 0.31, "r²SCAN+rVV10": 0.42, "optB88-vdW": 0.28, "RPBE": 0.26}}, {"step": "Al* + hfac* → Al(hfac)*", "times": "2", "rev-vdW-DF2": [0.67, 0.75, 4.9, 6.4, 7.5], "r²SCAN+rVV10": [0.45, 0.75, 4.9, 6.4, 7.5], "optB88-vdW": [0.78, 0.83, 4.1, 5.7, 6.9], "RPBE": [0.7, 0.77, 4.8, 6.3, 7.3], "bonds_at_the_saddle": "Al–O 2.70 Å", "log10_prefactor": 13.0}, {"step": "9/4 Cu(s) + Al* → 1/4 Cu9Al4(s)", "times": "4/9", "reaction_energy_eV": {"rev-vdW-DF2": -0.75, "r²SCAN+rVV10": -0.91, "optB88-vdW": -0.67, "RPBE": -0.72}}]}, {"dose": "Al(CH3)3", "sum": "3/5 Cu9Al4(s) + 2 Al(hfac)* + 3 Al(CH3)3(g) → 27/5 CuAl(s) + 2 Al(hfac)(CH3)2(g) + 5 CH3(g)", "steps": [{"step": "Al(CH3)3(g) → Al(CH3)3*", "times": "3", "rev-vdW-DF2": [-0.98, 0.0, 5.0, 4.9, 4.9], "r²SCAN+rVV10": [-1.14, 0.0, 5.0, 4.9, 4.9], "optB88-vdW": [-1.03, 0.0, 5.0, 4.9, 4.9], "RPBE": [-0.21, 0.0, 2.3, 2.1, 2.0]}, {"step": "Al(CH3)3* → Al(CH3)2* + CH3*", "times": "3", "rev-vdW-DF2": [-0.06, 0.16, 9.7, 10.0, 10.2], "r²SCAN+rVV10": [-0.05, 0.1, 10.4, 10.6, 10.7], "optB88-vdW": [-0.02, 0.23, 9.0, 9.4, 9.7], "RPBE": [-0.09, 0.29, 8.4, 8.9, 9.3], "bonds_at_the_saddle": "Al–C 2.66 Å", "log10_prefactor": 11.5}, {"step": "Al(CH3)2* → Al(CH3)* + CH3*", "times": "3", "rev-vdW-DF2": [-0.16, 0.08, 12.0, 12.1, 12.2], "r²SCAN+rVV10": [-0.07, 0.15, 11.3, 11.6, 11.8], "optB88-vdW": [-0.19, 0.06, 12.2, 12.3, 12.4], "RPBE": [-0.34, 0.05, 12.3, 12.4, 12.5], "bonds_at_the_saddle": "Al–C 2.68 Å", "log10_prefactor": 12.8}, {"step": "Al(CH3)* → Al* + CH3*", "times": "3", "rev-vdW-DF2": [-0.18, 0.32, 8.5, 9.1, 9.4], "r²SCAN+rVV10": [-0.04, 0.44, 7.2, 8.0, 8.5], "optB88-vdW": [-0.23, 0.31, 8.6, 9.1, 9.5], "RPBE": [-0.16, 0.45, 7.1, 7.9, 8.5], "bonds_at_the_saddle": "Al–C 2.38 Å", "log10_prefactor": 11.9}, {"step": "Al(hfac)* + CH3* → Al(hfac)(CH3)*", "times": "2", "rev-vdW-DF2": [-0.93, 5.8, 6.9, 7.6], "r²SCAN+rVV10": [-0.92, 0.46, 7.2, 8.0, 8.6], "optB88-vdW": [-1.05, 0.61, 5.5, 6.6, 7.4], "RPBE": [-0.88, 0.56, 6.1, 7.1, 7.8], "bonds_at_the_saddle": "Al–C 2.51 Å", "log10_prefactor": 12.0}, {"step": "Al(hfac)(CH3)* + CH3* → Al(hfac)(CH3)2*", "times": "2", "rev-vdW-DF2": [0.25, 0.74, 3.1, 4.6, 5.6], "r²SCAN+rVV10": [0.23, 0.53, 5.4, 6.4, 7.2], "optB88-vdW": [0.3, 0.86, 1.9, 3.6, 4.7], "RPBE": [0.34, 1.0, 0.4, 2.3, 3.7], "bonds_at_the_saddle": "Al–C 2.74 Å", "log10_prefactor": 11.1}, {"step": "Al(hfac)(CH3)2* → Al(hfac)(CH3)2(g)", "times": "2", "rev-vdW-DF2": [2.5, 2.5, -6.1, -1.5, 1.7], "r²SCAN+rVV10": [2.61, 2.61, -7.3, -2.5, 0.8], "optB88-vdW": [2.75, 2.75, -8.8, -3.8, -0.2], "RPBE": [0.61, 0.61, 13.0, 13.1, 13.1], "log10_prefactor": 20.4}, {"step": "1/5 Cu9Al4(s) + Al* → 9/5 CuAl(s)", "times": "3", "reaction_energy_eV": {"rev-vdW-DF2": -0.31, "r²SCAN+rVV10": -0.42, "optB88-vdW": -0.28, "RPBE": -0.26}}, {"step": "CH3* → CH3(g)", "times": "5", "rev-vdW-DF2": [2.27, 2.27, -7.6, -3.6, -0.8], "r²SCAN+rVV10": [2.11, 2.11, -5.8, -2.1, 0.4], "optB88-vdW": [2.3, 2.3, -7.8, -3.8, -1.0], "RPBE": [1.95, 1.95, -4.1, -0.8, 1.6], "log10_prefactor": 16.4}]}]}, "competing_reactions": {"fastest_steps_of_each_reactant_and_ligand": {"Cu(hfac)2*": [{"step": "Cu(hfac)2* → Cu(hfac)* + hfac*, with no saddle by assumption", "values": "as above"}, {"step": "Cu(hfac)2* → Cu(hfac)* + hfac*", "rev-vdW-DF2": [-1.25, 8.5, 9.1, 9.6], "r²SCAN+rVV10": [-0.97, 0.54, 6.5, 7.5, 8.2], "optB88-vdW": [-1.3, 0.29, 9.2, 9.7, 10.1], "RPBE": [-1.08, 0.29, 9.2, 9.7, 10.1], "bonds_at_the_saddle": "Cu–O 2.83 Å", "log10_prefactor": 12.2}, {"step": "Cu(hfac)2* + H* → Cu(hfac)* + Hhfac*", "rev-vdW-DF2": [-0.64, 1.21, 0.0, 2.2, 3.8], "r²SCAN+rVV10": [-0.55, 1.15, 0.6, 2.7, 4.2], "optB88-vdW": [-0.54, 1.36, -1.6, 0.8, 2.6], "RPBE": [-0.51, 1.25, -0.4, 1.8, 3.4], "bonds_at_the_saddle": "Cu–O 2.63 Å, O–H 1.22 Å", "log10_prefactor": 12.8}, {"step": "Cu(hfac)2* → Cu(hfac)2(g)", "rev-vdW-DF2": [6.16, 6.16, -45.8, -34.4, -26.3], "r²SCAN+rVV10": [6.5, 6.5, -49.5, -37.4, -28.9], "optB88-vdW": [6.59, 6.59, -50.5, -38.2, -29.6], "RPBE": [3.28, 3.28, -15.1, -9.0, -4.8], "log10_prefactor": 19.8}], "Al(CH3)3*": [{"step": "Al(CH3)3* → Al(CH3)2* + CH3*", "values": "as above"}, {"step": "Al(CH3)3* → Al(CH3)3(g)", "rev-vdW-DF2": [0.98, 0.98, 7.4, 9.1, 10.2], "r²SCAN+rVV10": [1.14, 1.14, 5.8, 7.7, 9.1], "optB88-vdW": [1.03, 1.03, 6.9, 8.7, 9.9], "RPBE": [0.21, 0.21, 13.0, 13.1, 13.1], "log10_prefactor": 17.7}], "H2*": [{"step": "H2* → H2(g)", "rev-vdW-DF2": [0.05, 0.05, 11.3, 11.2, 11.2], "r²SCAN+rVV10": [0.05, 0.05, 11.3, 11.3, 11.2], "optB88-vdW": [0.06, 0.06, 11.2, 11.1, 11.1], "RPBE": [-0.01, 0.0, 12.0, 11.8, 11.6], "log10_prefactor": 11.7}, {"step": "H2* → 2 H*", "rev-vdW-DF2": [-0.13, 0.63, 3.9, 4.9, 5.5], "r²SCAN+rVV10": [-0.1, 0.56, 4.7, 5.5, 6.0], "optB88-vdW": [-0.22, 0.68, 3.5, 4.5, 5.2], "RPBE": [-0.07, 0.73, 2.8, 4.0, 4.7], "bonds_at_the_saddle": "H–H 1.10 Å", "log10_prefactor": 10.4}], "hfac*": [{"step": "hfac* → CF3CCHC(CF3)O* + O*", "rev-vdW-DF2": [-1.23, 0.22, 10.9, 11.3, 11.6], "r²SCAN+rVV10": [-1.44, 0.23, 10.7, 11.1, 11.5], "optB88-vdW": [-1.3, 0.18, 11.3, 11.6, 11.9], "RPBE": [-1.35, 0.21, 11.0, 11.4, 11.6], "bonds_at_the_saddle": "C–O 1.89 Å", "log10_prefactor": 13.2}, {"step": "hfac* → CF2C(O)CHC(CF3)O* + F*", "rev-vdW-DF2": [-1.74, 0.4, 9.0, 9.8, 10.4], "r²SCAN+rVV10": [-1.78, 0.28, 10.4, 10.9, 11.3], "optB88-vdW": [-1.8, 0.46, 8.4, 9.3, 10.0], "RPBE": [-1.77, 0.38, 9.3, 10.0, 10.6], "bonds_at_the_saddle": "C–F 1.66 Å", "log10_prefactor": 13.3}, {"step": "hfac* → CF3C(O)CC(CF3)O* + H*", "rev-vdW-DF2": [0.95, 2.13, -8.1, -4.3, -1.7], "r²SCAN+rVV10": [0.96, 2.1, -7.8, -4.1, -1.5], "optB88-vdW": [0.93, 2.2, -8.9, -5.0, -2.3], "RPBE": [0.8, 2.04, -7.2, -3.6, -1.1], "bonds_at_the_saddle": "C–H 1.75 Å", "log10_prefactor": 14.4}], "CH3*": [{"step": "CH3* → CH2* + H*", "rev-vdW-DF2": [-0.02, 1.47, -2.2, 0.3, 2.0], "r²SCAN+rVV10": [-0.15, 1.42, -1.6, 0.7, 2.4], "optB88-vdW": [-0.06, 1.52, -2.7, -0.1, 1.7], "RPBE": [0.11, 1.64, -4.0, -1.2, 0.8], "bonds_at_the_saddle": "C–H 1.74 Å", "log10_prefactor": 13.2}, {"step": "CH3* → CH3(g)", "values": "as above"}]}, "the_precursor_alone": {"about": "One dose and purge of the precursor on the clean face at 400 °C, in rev-vdW-DF2's simulation.", "gases_given_off_less_taken_up_per_nm2": {"Cu(hfac)2(g)": -1.6, "CF2CCHCCF(g)": 0.08, "H2(g)": 0.0071}, "left_on_each_nm2": {"F*": 7.8, "O*": 2.7, "Al(hfac)*": 2.0, "Al*": 1.6, "CCCHCC*": 1.2, "Cu*": 0.079}, "one_of_its_routes": "3 CuAl2(s) + Cu(hfac)2(g) → 4 CuAl(s) + 2 Al(hfac)*", "steps": [{"step": "Cu(hfac)2(g) → Cu(hfac)2*", "values": "as above"}, {"step": "Cu(hfac)2* → Cu(hfac)* + hfac*, with no saddle by assumption", "values": "as above"}, {"step": "Cu(hfac)* → Cu* + hfac*", "values": "as above"}, {"step": "Cu* → Cu(s)", "values": "as above"}, {"step": "CuAl2(s) → CuAl(s) + Al*", "times": "3", "reaction_energy_eV": {"rev-vdW-DF2": 0.12, "r²SCAN+rVV10": 0.16, "optB88-vdW": 0.06, "RPBE": 0.08}}, {"step": "Al* + hfac* → Al(hfac)*", "times": "2", "values": "as above"}, {"step": "Cu(s) + Al* → CuAl(s)", "reaction_energy_eV": {"rev-vdW-DF2": -0.51, "r²SCAN+rVV10": -0.64, "optB88-vdW": -0.46, "RPBE": -0.46}}]}, "by_thermodynamics": {"about": "Each reactant's most favourable overall reaction by itself or with the film, whatever its rate, among the calculated solids and this network's gases, by rev-vdW-DF2's free energy at 300 °C.", "Cu(hfac)2": {"reaction": "21 CuAl2(s) + Cu(hfac)2(g) → 4/3 Al2O3(s) + 10/3 Al4C3(s) + 4 AlF3(s) + 22 CuAl(s) + H2(g)", "electronic energy, and free energy at 200, 300 and 400 °C with each gas at 1 bar, in eV": {"rev-vdW-DF2": [-52.07, -50.04, -49.5, -48.96], "r²SCAN+rVV10": [-57.48, -55.45, -54.91, -54.37], "optB88-vdW": [-56.62, -54.59, -54.05, -53.5], "RPBE": [-42.8, -40.77, -40.23, -39.68]}, "agreement": "The functionals agree on the sign at 300 °C, where they differ by up to 14.68 eV, or 30% of its mean size."}, "Al(CH3)3": {"reaction": "3 CuAl2(s) + Al(CH3)3(g) → Al4C3(s) + 3 CuAl(s) + 9/2 H2(g)", "electronic energy, and free energy at 200, 300 and 400 °C with each gas at 1 bar, in eV": {"rev-vdW-DF2": [-0.13, -2.18, -2.44, -2.7], "r²SCAN+rVV10": [-0.29, -2.34, -2.6, -2.87], "optB88-vdW": [-0.52, -2.57, -2.83, -3.1], "RPBE": [1.31, -0.74, -1.0, -1.27]}, "agreement": "The functionals agree on the sign at 300 °C, where they differ by up to 1.83 eV, or 83% of its mean size."}, "H2": "none"}, "decomposition_in_the_gas": {"method": "Single points in Gaussian bases in our DFT code, on PBE0-D3(BJ) structures, for the single steps that a search with the learned potential OrbMol-v2 found likeliest. Saddles have transition-state theory's rates, and bonds that break without one a ceiling, from rejoining at every collision. The rates are for 10 Pa of the vapour in 100 Pa of N2, and are forward ones alone, so less is lost where the products rejoin. Surfaces, chains and routes of several steps aren't counted, and can be far faster. Against 5 measured rates of silanes' and aluminium alkyls' eliminations at high pressure, the rates were off by a mean factor of 18.1 in ωB97M-V, 19.8 in PBE0-D3(BJ) and 86.0 in r²SCAN-D4. As free-energy barriers, in ωB97M-V, 8 differences between them of over 0.2 eV (0.68 on average) were 29% off, and 100% had the right sign. So ωB97M-V missed our pass mark (tenfold, with differences under 50% off and 85% right in sign). No transition metal's rate was checked, nor the slowing at low pressure. These rates aren't in the simulation.", "Cu(hfac)2": {"fastest_at_400_°C": "Cu(hfac)2 → Cu(hfac) + hfac", "log10 of a ceiling on the calculated channels' forward rate per second at 200, 300 and 400 °C": {"ωB97M-V": [-12.0, -6.1, -2.0], "PBE0-D3(BJ)": [-12.3, -6.5, -2.4], "r²SCAN-D4": [-9.9, -5.6, -2.3], "ωB97M(2)": [-8.6, -3.4, 0.3]}}, "Al(CH3)3": {"fastest_at_400_°C": "Al(CH3)3 → Al(CH3)2 + CH3", "log10 of a ceiling on the calculated channels' forward rate per second at 200, 300 and 400 °C": {"ωB97M-V": [-21.6, -14.8, -9.9], "PBE0-D3(BJ)": [-18.9, -12.6, -8.1], "r²SCAN-D4": [-17.6, -11.4, -7.1], "ωB97M(2)": [-21.1, -14.3, -9.6], "CCSD(T)": [-20.3, -13.7, -9.0]}}, "H2": {"fastest_at_400_°C": "H2 → 2 H", "log10 of a ceiling on the calculated channels' forward rate per second at 200, 300 and 400 °C": {"ωB97M-V": [-39.8, -31.6, -25.8], "PBE0-D3(BJ)": [-38.0, -30.1, -24.5], "r²SCAN-D4": [-39.4, -31.3, -25.6], "ωB97M(2)": [-39.8, -31.6, -25.8], "CCSD(T)": [-40.2, -31.9, -26.1]}}}}, "simulated_growth": {"about": "Simulated every 25 °C. Growth is the metal's atoms a nm² in the last cycle, and counts from 0.15. It's unlimited, as in chemical vapour deposition, if it's over 30 or if a dose of the precursor by itself still deposits over a quarter as much after 200 to 1,900 s of it, on the shared steps, which lack any traps or routes that this cycle's add. That deposit may then still be changing, by tenfold or more. What one reactant deposits otherwise is named at about that share, and etching is a net loss of the metal. Such rates assume an endless supply of gas. Self-limited growth needn't be saturated, since the cycle may clear the residues that stop a reactant by itself. A window is where growth is self-limited, the metal's share of the deposit is within 9 at.% of the film's, the precursor doesn't go on depositing with its residues, and no foreign solid is named. One is named only if it's favoured at the end of every dose (in unlimited growth, of the precursor's), among the elements and the incomplete set of compounds, nearly all binary, that were calculated. The face also has to hold over one atom a nm² of each of its foreign elements, even if only in whole ligands, so a solid may be favoured within a window too. Of several, the one that gains most for each of its atoms is named, though another may be more stable. Where the cycles swing, and no solid passes that test in all of them, one that passes it in over half of them is named. Wherever growth passed those tests as self-limited, up to five cycles were also run with the precursor's dose 100 times as long, and likewise with that of any co-reactant with Al or Zn. The precursor's part of a deposit is its metal, and that co-reactant's is all the rest. Unless that part was then under 4.5 atoms a nm², or under 7.5 times the usual growth, whole runs followed with the dose 10 and 100 times as long, and one that swings gives its mean. A rise from one length to the next is steep if each usual dose's length adds over 0.15 atoms a nm², and over a quarter of the usual growth. Growth doesn't count as self-limited where that part passes 45 atoms a nm² (80 for the precursor on a metal, with a co-reactant of Si or B, or with one of Al or Zn where the precursor alone deposits under 0.15) with or after a steep rise, even if it then levels off. Where the hundredfold dose gave under 45, but over 13.5 and over 22.5 times the usual growth, a dose 1,000 times as long was run too, which counts only if its own rise is steep. All those runs start from the clean face, which a longer dose can poison sooner, so a rise can be missed. The amounts are given up to 400 °C, and not for the further runs. All four functionals put every checked deposition from a halide, a carbonyl or RuO4 too far uphill, by about half of its enthalpy's mean size, so a lack of growth, or etching, may be false even where they agree.", "doubt": "As the precursor lands, a ligand already lets go of much of its hold on the metal, so its binding includes that, and its first barriers aren't those of the whole molecule. Whether a search finds such a form is partly chance, and can make similar precursors' binding differ by over 2 eV. The precursor's carbon has no sink in the model's main runs, so any that stays shuts the face, and limits the growth by assumption. A lack of deposition by the precursor alone, or a window's upper end, is therefore no sign that it's stable. In the other limit, if its carbon can also become graphite with no barrier, which may be too easy, the precursor alone still stops up to 650 °C in rev-vdW-DF2. Other residues, or fragments that don't reach bare C, can still shut the face, so that is no sign of stability either. Such swings need the model's uniform layer, and may not be real. Near or below the simulated amounts of F* and O*, DFT's layers rebuild the face or react, so their saturation is unsure, and a real face may go on reacting.", "rev-vdW-DF2": {"outcomes": {"50 to 75 °C": "no growth of CuAl2, with solid Al2O3 favoured", "100 to 300 °C": "no growth of CuAl2, with solid C favoured", "325 °C": "self-limited growth, off the film's composition, with solid C favoured", "350 °C": "growth, off the film's composition, with solid C favoured; the co-reactant by itself, from the clean face, goes on depositing its own metal", "375 to 400 °C": "growth, off the film's composition, with solid C favoured; the deposit rises steeply with a longer dose of Al(CH3)3, to several layers", "425 °C": "growth, with solid C favoured; the deposit rises steeply with a longer dose of Al(CH3)3, to several layers", "450 to 475 °C": "growth, off the film's composition, with solid Al2O3 favoured; the deposit rises steeply with a longer dose of Al(CH3)3, to several layers", "500 to 650 °C": "the cycles deposit an excess of the co-reactant's metal, off the film's composition, with solid Al2O3 favoured; the co-reactant by itself, from the clean face, goes on depositing its own metal"}, "°C": [100, 150, 200, 250, 300, 350, 400], "Cu in a cycle": [0, 0, 0, 0, 0.1, 0.58], "Al in a cycle": [0, 0, -0.0084, 0, 0.049, 0.48, 0.4], "Cu from the precursor alone, with no sink for its carbon": [0, 0, 0, 0, 0, 0, 0], "Cu from the precursor alone, if its residues can form solids, and its carbon graphite, with no barrier": [0, 0, 0, 0, 0, 0, 0], "atoms from Al(CH3)3 alone, in one dose after a long exposure of the clean face": [0, 0, 0, 0, -0.013, 0.2, 0.015], "atoms a nm² in a cycle with longer doses of Al(CH3)3": {"325 °C": {"times as long": [1, 10, 100], "Cu": [0.28, 0.78], "Al": [0.16, 0.39, 6.6]}, "375 °C": {"times as long": [1, 10, 100], "Cu": [0.25, 0.46, 0.97], "Al": [5.2, 64]}, "400 °C": {"times as long": [1, 10, 100], "Cu": [0.53, 0.99], "Al": [0.4, 16, 250]}}, "still_changing_in_the_last_cycle": "125, 200, 250 and 500 to 525 °C", "earlier_cycles_that_did_grow_where_the_last_doesn't,_if_ten_or_more": {"175 °C": 14}, "where_the_layer_swings_from_cycle_to_cycle_so_that_the_last_ones'_mean_is_given": "375 to 475 °C", "C left in broken ligands by its first dose": [7.4, 5.6, 5.5, 5.5, 5.6, 5.9, 6.3], "at_300_°C_where_the_cycles_give_no_growth": {"left_on_each_nm2": {"F*": 11, "O*": 4.2, "Al(hfac)(CH3)*": 1.2, "Al*": 0.2}, "most_limiting_step": "None was confirmed. Making CH3* → CH3(g) ten times faster both ways raises the growth a few cycles later from 0.1 to 0.24, the most of 8 tried that pile up no residue, but that gain fades. Over the last 20 of 200 more cycles the mean growth is 0.11 with that haste, and 0.1 without. No other step was followed so long."}}, "r²SCAN+rVV10": {"outcomes": {"50 to 150 °C": "no growth of CuAl2, with solid Al2O3 favoured", "175 to 250 °C": "no growth of CuAl2, with solid C favoured", "275 °C": "no growth of CuAl2, with solid Al2O3 favoured; the co-reactant by itself, from the clean face, goes on depositing its own metal", "300 °C": "no growth of CuAl2, with solid C favoured; the co-reactant by itself, from the clean face, goes on depositing its own metal", "325 °C": "the cycles deposit an excess of the co-reactant's metal, with solid C favoured; the co-reactant by itself, from the clean face, goes on depositing its own metal", "350 °C": "growth, off the film's composition, with solid C favoured; the co-reactant by itself, from the clean face, goes on depositing its own metal", "375 °C": "growth, off the film's composition, with solid Al2O3 favoured; the co-reactant by itself, from the clean face, goes on depositing its own metal", "400 °C": "the cycles deposit an excess of the co-reactant's metal, off the film's composition, with solid Al2O3 favoured; the co-reactant by itself, from the clean face, goes on depositing its own metal", "425 °C": "the cycles deposit an excess of the co-reactant's metal, off the film's composition, with solid C favoured", "450 °C": "growth, off the film's composition, with solid Al2O3 favoured; the deposit rises steeply with a longer dose of Al(CH3)3, to several layers", "475 to 600 °C": "the cycles deposit an excess of the co-reactant's metal, off the film's composition, with solid Al2O3 favoured", "625 to 650 °C": "the cycles deposit an excess of the co-reactant's metal, off the film's composition, with solid Al2O3 favoured; the co-reactant by itself, from the clean face, goes on depositing its own metal"}, "°C": [100, 150, 200, 250, 300, 350, 400], "Cu in a cycle": [0, 0, 0, 0.0066, 0.036, 0.34, 0.65], "Al in a cycle": [0, 0, 0, 0.022, 0.71, 5.2, 37], "Cu from the precursor alone, with no sink for its carbon": [0, 0, 0, 0, 0, 0, 0], "Cu from the precursor alone, if its residues can form solids, and its carbon graphite, with no barrier": [0, 0, 0, 0, 0, 0, 0], "atoms from Al(CH3)3 alone, in one dose after a long exposure of the clean face": [0, 0, 0, 0.038, 0.74, 8.7, 1.2], "still_changing_in_the_last_cycle": "225 to 275 and 400 to 575 °C", "earlier_cycles_that_did_grow_where_the_last_doesn't,_if_ten_or_more": {"200 °C": 10}, "where_the_layer_swings_from_cycle_to_cycle_so_that_the_last_ones'_mean_is_given": "300 to 325 °C", "C left in broken ligands by its first dose": [5.6, 5.3, 5.5, 5.6, 5.8, 6.2, 6.4], "at_300_°C_where_the_cycles_give_no_growth": {"left_on_each_nm2": {"F*": 11, "Al*": 7.3, "O*": 4.1, "Al(hfac)(CH3)*": 1.6}}}, "optB88-vdW": {"outcomes": {"50 to 100 °C": "no growth of CuAl2, with solid Al2O3 favoured", "125 to 325 °C": "no growth of CuAl2, with solid C favoured", "350 to 425 °C": "no growth of CuAl2, with solid C favoured; the co-reactant by itself, from the clean face, goes on depositing its own metal", "450 °C": "growth, with solid C favoured; the co-reactant by itself, from the clean face, goes on depositing its own metal", "500 to 525 °C": "growth, with solid Al2O3 favoured; the co-reactant by itself, from the clean face, goes on depositing its own metal", "550 to 650 °C": "the cycles deposit an excess of the co-reactant's metal, off the film's composition, with solid Al2O3 favoured; the co-reactant by itself, from the clean face, goes on depositing its own metal"}, "°C": [100, 150, 200, 250, 300, 350, 400], "Cu in a cycle": [0.026, -0.0054, -0.0072, 0, 0, 0.013, 0.061], "Al in a cycle": [0.019, -0.014, -0.021, -0.0051, -0.0062, 0.036, 0.062], "Cu from the precursor alone, with no sink for its carbon": [0, 0, 0, 0, 0, 0, 0], "Cu from the precursor alone, if its residues can form solids, and its carbon graphite, with no barrier": [0, 0, 0, 0, 0, 0, 0], "atoms from Al(CH3)3 alone, in one dose after a long exposure of the clean face": [0, 0, 0, 0, 0, 0.3, 2.5], "still_changing_in_the_last_cycle": "100 to 300, 350 and 550 to 600 °C", "where_the_layer_swings_from_cycle_to_cycle_so_that_the_last_ones'_mean_is_given": "375 to 525 °C", "C left in broken ligands by its first dose": [6.2, 5.4, 5.5, 5.6, 5.8, 6.2, 6.4], "at_400_°C_where_the_cycles_give_no_growth": {"left_on_each_nm2": {"F*": 10, "O*": 4.5, "Al*": 2.4, "Al(hfac)(CH3)*": 1.7}}}, "RPBE": {"outcomes": {"50 to 75 °C": "no growth of CuAl2, with solid Al2O3 favoured", "100 to 200 °C": "no growth of CuAl2, with solid C favoured", "225 to 275 °C": "no growth of CuAl2, with solid Al2O3 favoured", "300 to 625 °C": "no growth of CuAl2, with solid Al2O3 favoured; the co-reactant by itself, from the clean face, goes on depositing its own metal", "650 °C": "the cycles deposit an excess of the co-reactant's metal, with solid Al2O3 favoured; the co-reactant by itself, from the clean face, goes on depositing its own metal"}, "°C": [100, 150, 200, 250, 300, 350, 400], "Cu in a cycle": [0, 0, 0, 0, 0, 0.0086, 0.012], "Al in a cycle": [0, 0, 0, 0, 0, 0.0068, 0.026], "Cu from the precursor alone, with no sink for its carbon": [0, 0, 0, 0, 0, 0, 0], "Cu from the precursor alone, if its residues can form solids, and its carbon graphite, with no barrier": [0, 0, 0, 0, 0, 0, 0], "atoms from Al(CH3)3 alone, in one dose after a long exposure of the clean face": [0, 0, 0, 0.011, 1.5, 2.1], "still_changing_in_the_last_cycle": "400 to 500, 550 to 575 and 625 °C", "C left in broken ligands by its first dose": [7.3, 5.4, 4.9, 4.9, 5.0, 5.4, 5.8], "at_400_°C_where_the_cycles_give_no_growth": {"left_on_each_nm2": {"O*": 9.5, "Al*": 6.8, "F*": 1.5, "Cu*": 0.066}, "most_limiting_step": "The face is still slowly filling with O, of which the doses remove less than they bring."}}, "rev-vdW-DF2, if every adsorbate crowds every other": {"50 °C": "no growth of CuAl2, with solid Al2O3 favoured", "75 to 325 °C": "no growth of CuAl2, with solid C favoured", "350 °C": "no growth of CuAl2, with solid C favoured; the co-reactant by itself, from the clean face, goes on depositing its own metal", "375 to 625 °C": "no growth of CuAl2, with solid Al2O3 favoured; the co-reactant by itself, from the clean face, goes on depositing its own metal", "650 °C": "growth, off the film's composition, with solid Al2O3 favoured; the co-reactant by itself, from the clean face, goes on depositing its own metal"}}, "one_simulated_cycle": {"about": "Only the largest amounts are given.", "doses": [{"dose": "Cu(hfac)2", "gases_given_off_less_taken_up": {"Cu(hfac)2(g)": -0.25, "H2(g)": 0.021, "AlH2(hfac)(g)": 0.007}, "left_after_its_purge": {"F*": 9.0, "O*": 6.1, "Al*": 1.1, "Al(hfac)(CH3)*": 0.91, "Al(hfac)*": 0.86, "AlH(hfac)*": 0.14}, "change_in_solids": {"CuAl2(s)": -0.049, "Cu9Al4(s)": 0.034}}, {"dose": "Al(CH3)3", "gases_given_off_less_taken_up": {"CH3(g)": 1.3, "Al(CH3)3(g)": -0.76, "Al(hfac)(CH3)2(g)": 0.46, "H2(g)": 0.05}, "left_after_its_purge": {"F*": 9.0, "O*": 6.1, "Al*": 1.6, "Al(hfac)(CH3)*": 0.92, "Al(hfac)*": 0.5, "Cu*": 0.068}, "change_in_solids": {"CuAl(s)": 0.24, "CuAl2(s)": 0.056, "Cu9Al4(s)": -0.033}}, {"dose": "H2", "gases_given_off_less_taken_up": {"H2(g)": -0.17, "HF(g)": 0.088, "C2H2(g)": 0.016, "AlH2(hfac)(g)": 0.016, "CH3CCH(g)": 0.0082}, "left_after_its_purge": {"F*": 8.9, "O*": 6.1, "Al*": 1.6, "Al(hfac)(CH3)*": 0.91, "Al(hfac)*": 0.32, "AlH(hfac)*": 0.19}, "change_in_solids": {}}]}, "simulated_window_up_to_400_°C": {"rev-vdW-DF2": "none", "r²SCAN+rVV10": "none", "optB88-vdW": "none", "RPBE": "none", "agreement": "No functional has one.", "rev-vdW-DF2, if every adsorbate crowds every other": "none", "self-limited growth, without the window's other conditions": {"rev-vdW-DF2": "325 °C", "r²SCAN+rVV10": "none", "optB88-vdW": "none", "RPBE": "none"}}}